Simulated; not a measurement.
{"formula": "Y2Co12As7", "space_group": "P-6", "property": "magnetic ground state among collinear orders", "method": {"name": "r²SCAN", "program": "dft", "known_error": "On metals of V to Ni other than oxides and halides in our tests, it told rightly whether a magnet has a net moment or is an antiferromagnet in 82 of 96, made strong magnets' net moments 14% too large on average, and gave moments to 13 of 22 that have no magnetic order. Its competing phases and elements may have used any of our builds. Put on one zero, their energies agreed within 0.13 meV per atom in nine of ten, but about one magnetic run in fifty ended in another state."}, "notes": ["The moments are spins alone, and a site's is that within a sphere whose radius is about 0.4 of its atom's shortest bond.", "A label such as Y2 counts that element's sites, in the structure's order.", "The polarisation is averaged over about 0.1 eV.", "Moments that are too large can reverse the polarisation's sign, as they do in iron.", "r²SCAN puts the magnetic metals Cr, Fe and Co too low in energy beside many of their compounds, so one that has been made can seem unstable, most of all where that element is among its competing phases.", "In our tests r²SCAN made most magnetic metals' net moments too large, a few by over half. A weak moment can be several times too large, and even a large one may not be real."], "caution": "Some of these results are doubtful; see the notes after them.", "structure": {"cell": {"a": 9.232, "c": 3.787}, "sites": [["Y", "1a", 0, 0, 0], ["Y", "1d", "1/3", "2/3", 0.5], ["Co", "3j", 0.0931, 0.3904, 0], ["Co", "3j", 0.3885, 0.2088, 0], ["Co", "3k", 0.0479, 0.7621, 0.5], ["Co", "3k", 0.5536, 0.1254, 0.5], ["As", "1e", "2/3", "1/3", 0], ["As", "3j", 0.0777, 0.632, 0], ["As", "3k", 0.2602, 0.0408, 0.5]], "relaxed_in": "r²SCAN", "starting_structure": "a calculated one from the Materials Project"}, "values": {"magnetic_order": "ferromagnetic", "kind_of_order_is_decided_in_this_method": true, "net_moment_μB_per_formula_unit": 9.65, "magnetisation_T": 0.4, "site_moments_μB": {"Y2": -0.03, "Co1": 0.97, "Co2": 0.64, "Co3": 0.46, "Co4": 1.51}, "spin_polarisation_at_fermi_level_percent": 68, "list_of_orders": [{"order": "parallel spins", "energy_meV_per_magnetic_atom": 0}, {"order": "spins opposed in none of the Co1–Co2 pairs at 2.48 Å, none of the Co2–Co3 pairs at 2.65 Å, none of the Co3–Co4 pairs at 2.67 Å and half of the Co1–Co3 pairs at 2.76 Å (0.3 to 1.5 μB on only 11/12 of the Co)", "energy_meV_per_magnetic_atom": 10.3}, {"order": "spins opposed in none of the Co1–Co2 pairs at 2.48 Å, 2/3 of the Co2–Co3 pairs at 2.65 Å, none of the Co3–Co4 pairs at 2.67 Å and none of the Co1–Co3 pairs at 2.76 Å", "energy_meV_per_magnetic_atom": 26}, {"order": "spins opposed in all of the Co1–Co2 pairs at 2.48 Å (0.4 to 1.6 μB on only 3/4 of the Co)", "energy_meV_per_magnetic_atom": 67}]}, "measured": ["Measured on Y2Co12As7 (P63/m): saturation moment per atom 0.18 μB (powder, 1.8 K, SQUID magnetometry at 7 T)."], "ground_state": {"method": "r²SCAN", "program": "dft", "energy_above_hull_meV_per_atom": 62}, "notes_on_the_results": {"notes": ["By their coarse meshes of k-points, the list's energies can be several meV off.", "This is the lowest state found from 21 collinear starts. The list's distances and energies, per magnetic atom, are from rougher runs with fewer k-points, on the structure relaxed from parallel spins. With the two compared states relaxed and with the full k-points, the best other state lies 9.6 meV per magnetic atom higher. The list leaves out further states, from +38 up. The atoms that count as magnetic here are 3/4 of the Co."]}}